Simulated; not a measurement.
{"formula": "C14H18BrNO4S", "space_group": "P2_1", "property": "relaxed structure and formation energy", "method": {"name": "r²SCAN+rVV10", "program": "dft", "known_error": "On molecular and organic crystals with hydrogen in our tests, none with a Hubbard U, it put 14 formation energies 0.1 eV per atom below their measured enthalpies, and made volumes 5% too small, on average. Its competing phases and elements may have used any of our builds. Put on one zero, their energies agreed within 0.13 meV per atom in nine of ten, but about one magnetic run in fifty ended in another state."}, "notes": ["The hull is built from a list of measured and predicted phases of these elements, in the same method. Most of those were relaxed by a learned potential and then loosely by DFT, which in a few left the potential's cell as it was.", "The formation energy leaves out zero-point energy, which matters with so much hydrogen.", "The cohesive energy is relative to free atoms, and not to free molecules.", "An organic compound can lie far above the hull and still keep, since its bonds change only over high barriers.", "The groups are judged by their atoms' distances, and leave out bonds to metals.", "A label such as C1 counts that element's sites, in the structure's order.", "The formation energy is relative to graphite, H₂ molecules, O₂ molecules, N₂ molecules, orthorhombic S₈ and solid Br₂.", "Our list of phases has no other structure of this formula, so none was compared.", "In a crystal of molecules, the gap in r²SCAN+rVV10 was typically 35 to 45% narrower than by G₀W₀ in our tests."], "structure": {"cell": {"a": 6.459, "b": 14.882, "c": 7.934, "beta": 96.68}, "sites": [["C", "2a", 0.0408, 0, 0.4133], ["C", "2a", 0.0163, 0.4725, 0.8895], ["C", "2a", 0.1108, 0.0013, 0.253], ["C", "2a", 0.0672, 0.755, 0.4518], ["C", "2a", 0.1812, 0.0276, 0.5681], ["C", "2a", 0.1043, 0.7503, 0.6447], ["C", "2a", 0.1627, 0.4714, 0.5725], ["C", "2a", 0.2169, 0.4433, 0.871], ["C", "2a", 0.2651, 0.2462, 0.9646], ["C", "2a", 0.2924, 0.443, 0.7137], ["C", "2a", 0.3226, 0.7758, 0.719], ["C", "2a", 0.3307, 0.6723, 0.9777], ["C", "2a", 0.3579, 0.7676, 0.9122], ["C", "2a", 0.4715, 0.6593, 0.1403], ["H", "2a", 0.0001, 0.7974, 0.7003], ["H", "2a", 0.04, 0.9718, -0.0126], ["H", "2a", 0.0994, 0.2537, 0.5913], ["H", "2a", 0.17, 0.0998, 0.5909], ["H", "2a", 0.065, 0.6835, 0.6889], ["H", "2a", 0.1394, 0.9941, 0.6816], ["H", "2a", 0.1297, 0.8168, 0.4034], ["H", "2a", 0.1394, 0.6984, 0.3936], ["H", "2a", 0.1683, 0.6628, 0.9986], ["H", "2a", 0.2672, 0.0241, 0.2389], ["H", "2a", 0.2179, 0.4695, 0.4488], ["H", "2a", 0.3443, 0.0129, 0.555], ["H", "2a", 0.2431, 0.8115, 0.9611], ["H", "2a", 0.3602, 0.8435, 0.6795], ["H", "2a", 0.3715, 0.6228, 0.8854], ["H", "2a", 0.4493, 0.4198, 0.702], ["H", "2a", 0.4431, 0.7088, 0.2368], ["H", "2a", 0.4624, 0.5921, 0.1922], ["O", "2a", 0.0855, 0.2677, 0.9709], ["O", "2a", 0.275, 0.4224, 0.1989], ["O", "2a", 0.3138, 0.1686, 0.8951], ["O", "2a", 0.4178, 0.9537, 0.9503], ["N", "2a", 0.4331, 0.3018, 0.0185], ["S", "2a", 0.3819, 0.4112, 0.0513], ["Br", "2a", 0.4637, 0.2024, 0.3818]], "relaxed_in": "r²SCAN+rVV10", "before_relaxation": {"source": "a measured one from the Crystallography Open Database", "space_group": "P2_1", "cell": {"a": 6.449, "b": 15.276, "c": 8.052, "beta": 96.47}, "sites": [["C", "2a", 0.0009, 0, 0.4236], ["C", "2a", 0.0198, 0.4721, 0.8736], ["C", "2a", 0.089, 0.0026, 0.2729], ["C", "2a", 0.0901, 0.7602, 0.4484], ["C", "2a", 0.1249, 0.0289, 0.5841], ["C", "2a", 0.1292, 0.7486, 0.6379], ["C", "2a", 0.2021, 0.4683, 0.5777], ["C", "2a", 0.2202, 0.4402, 0.8693], ["C", "2a", 0.241, 0.2482, 0.972], ["C", "2a", 0.3132, 0.439, 0.722], ["C", "2a", 0.3473, 0.7746, 0.7115], ["C", "2a", 0.3562, 0.6724, 0.9644], ["C", "2a", 0.3796, 0.7658, 0.9016], ["C", "2a", 0.4966, 0.6593, 0.1244], ["H", "2a", 0.0267, 0.7844, 0.6909], ["H", "2a", 0.0417, 0.9731, 0.0247], ["H", "2a", 0.0591, 0.2531, 0.5882], ["H", "2a", 0.0624, 0.082, 0.6252], ["H", "2a", 0.1056, 0.6866, 0.6656], ["H", "2a", 0.1239, 0.9824, 0.6677], ["H", "2a", 0.1348, 0.8189, 0.4182], ["H", "2a", 0.1694, 0.7161, 0.3937], ["H", "2a", 0.2095, 0.6618, 0.9838], ["H", "2a", 0.2257, 0.0255, 0.271], ["H", "2a", 0.2645, 0.4671, 0.4763], ["H", "2a", 0.269, 0.0411, 0.5636], ["H", "2a", 0.2706, 0.8024, 0.9474], ["H", "2a", 0.3677, 0.8376, 0.6835], ["H", "2a", 0.3933, 0.6303, 0.8792], ["H", "2a", 0.4519, 0.4182, 0.7212], ["H", "2a", 0.4618, 0.7022, 0.2091], ["H", "2a", 0.4772, 0.5997, 0.1683], ["O", "2a", 0.0631, 0.2714, 0.9729], ["O", "2a", 0.2466, 0.4211, 0.1918], ["O", "2a", 0.2879, 0.171, 0.9089], ["O", "2a", 0.4298, 0.9464, 0.9347], ["N", "2a", 0.412, 0.3009, 0.0279], ["S", "2a", 0.3658, 0.4079, 0.0554], ["Br", "2a", 0.4383, 0.2057, 0.3891]]}}, "values": {"formation_energy_eV_per_atom": -0.257, "energy_above_hull_meV_per_atom": 213, "cohesive_energy_eV_per_atom": 4.63, "band_gap_eV": 4.39, "gap_is_direct": false, "least_direct_gap_eV": 4.41, "density_g_per_cm3": 1.65, "volume_Å3_per_atom": 9.71, "magnetic_order": "none", "covalent_groups_of_non_metals_per_formula_unit": {"C14H18BrNO4S": 1}, "dimensions_of_bonding": 0, "is_polar": true, "nearest_neighbours_Å": {"C–H": 1.08, "C–O": 1.21, "C–C": 1.39, "C–N": 1.39, "O–S": 1.44, "C–Br": 2.0}, "neighbours": {"C1": "3 C (2 at 1.40 and 1 at 1.50 Å)", "C2, C3, C7 and C10": "1 H at 1.08 Å and 2 C at 1.39 to 1.40 Å (C–C–C 119 to 121°)", "C4 and C5": "3 H at 1.09 Å and 1 C at 1.50 to 1.52 Å", "C6 and C12": "2 H at 1.09 to 1.10 Å (106 to 109° apart) and 2 C at 1.50 to 1.53 Å (C–C–C 109 to 114°)", "C8": "2 C at 1.39 Å (122° apart) and 1 S at 1.75 Å", "C9": "2 O at 1.21 and 1.33 Å and 1 N at 1.39 Å", "C11": "1 H at 1.09 Å, 2 C at 1.51 and 1.53 Å (C–C–C 113°) and 1 Br at 2.00 Å", "C13": "1 H at 1.09 Å, 1 N at 1.49 Å and 2 C at 1.53 Å", "C14": "2 H at 1.09 Å (109° apart), 1 O at 1.45 Å and 1 C at 1.50 Å (O–C–C 109°)", "H1, H2, H3, H4, H5, H6, H7, H8, H9, H10, H11, H12, H13, H14, H15, H16, H17 and H18": "1 C at 1.08 to 1.10 Å", "O1": "1 C at 1.21 Å", "O2 and O4": "1 S at 1.44 Å", "O3": "2 C at 1.33 and 1.45 Å (116° apart)", "N": "2 C at 1.39 and 1.49 Å (124° apart) and 1 S at 1.69 Å", "S": "2 O at 1.44 Å (118° apart), 1 N at 1.69 Å and 1 C at 1.75 Å", "Br": "1 C at 2.00 Å"}, "lowest_mixture_of_other_formulas": [{"formula": "C", "share_of_atoms": 0.321}, {"formula": "H2O", "space_group": "R-3", "share_of_atoms": 0.308, "formation_energy_eV_per_atom": -1.067, "structure_is_from": "the Materials Project"}, {"formula": "CH4", "space_group": "I-43m", "share_of_atoms": 0.192, "formation_energy_eV_per_atom": -0.258, "structure_is_from": "the Materials Project"}, {"formula": "NH4Br", "space_group": "P-43m", "share_of_atoms": 0.154, "formation_energy_eV_per_atom": -0.6, "structure_is_from": "the Materials Project"}, {"formula": "S", "share_of_atoms": 0.026}], "energy_above_that_mixture_meV_per_atom": 213}, "measured": ["Measured at 100 K: a = 6.449 Å, b = 15.276 Å, c = 8.052 Å and β = 96.47° (Liu et al., Organic letters, 2015; COD 1555133). The relaxed volume is 3.9% smaller. In the measured cell, the relaxed fractional coordinates put the farthest atom 0.82 Å from its measured place."], "notes_on_the_results": {"notes": ["DFT reaches this structure both by itself and after a learned potential has taken the relaxation's first steps. No distortion of lower symmetry was looked for, except any that an order of spins or orbitals brings, so the crystal may be unstable against one.", "The strongest bonds, judged by their lengths, form separate C₁₄H₁₈O₄NSBr groups, and the shortest contact between those is H–O at 2.17 Å. Between atoms other than H it is C–O at 3.11 Å.", "No moments survive from a start with parallel spins.", "The band gap is indirect, from the zone-boundary point k = (0.5, 0, −0.5) to the zone-boundary point k = (0.5, 0, 0). The least direct gap lies at Γ. Here k is in the reciprocal axes of the conventional cell."]}, "run_times": {"relaxation_and_ground_state": ["The learned potential PET-MAD, first guess at the structure, which DFT may not use (78 atoms): 42 s on 4 vCPUs (Intel Xeon).", "r²SCAN+rVV10 single point, 2 runs (78 atoms, 12 k-points, spin-polarised): 16 to 18 s each on 16 vCPUs (AMD EPYC).", "r²SCAN+rVV10 relaxation, 3 runs (78 atoms): from 40 s (12 k-points, 16 steps) to 71 s (8 k-points, 14 steps) on 16 vCPUs, summing to 2.8 min.", "r²SCAN+rVV10 single point with band energies, 2 runs (78 atoms, 18 k-points): 59 s (bands at 47 k-points) and 81 s (bands at 51 k-points) on 16 vCPUs (Intel Xeon).", "Together these used 93 vCPU-minutes."]}}